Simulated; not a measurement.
{"formula": "Sn2O3", "space_group": "R-3", "property": "point defect", "of": {"defect": "interstitial H"}, "method": {"name": "HSE06 supercell at one k-point, with the atoms held where r²SCAN+rVV10 left them after a search in PBEsol, and corrected for its size", "program": "VASP 6.6.1, with our DFT code for the band gap and the permittivities, and pydefect 0.10.1 for the correction", "known_error": "Hydrogen's levels were 0.09 eV from measured ones on average in eight semiconductors, though in wide gaps it came out deep where a shallow state is also seen."}, "notes": ["Charges from +1 to −1 were calculated, in a supercell of 60 atoms whose images lie 10.6 Å apart. There, at one mean-value k-point, away from Γ, VASP relaxed eleven defect structures with PBEsol, and then, with r²SCAN+rVV10, the best at each charge that the defect held. A relaxation stops, often at its first step in the second functional, once it is predicted to gain under 4 meV more in the first or 8 meV in the second, and that gain is counted. One that runs out of steps may have up to 50 meV left. The size correction (after Kumagai and Oba) uses a static permittivity of 7.6 to 10.1 by axis.", "VASP then ran HSE06 on three of the defect's structures and on the perfect cell, with the atoms held. Those are the states that were stable in r²SCAN or might become so, and the hybrid hasn't tested any other charge. The valence-band top is the perfect cell's highest level, moved by r²SCAN's step from its k-point to the true top, and the gap of 3.2 eV is HSE06's by our DFT code. These values leave out spin–orbit coupling, which hardly changes the ground state's gap.", "Only its likeliest places were calculated, so a lower one may have been missed. Only the nearest neighbours are listed, so longer bonds may be left out.", "The remaining notes are on the crystal's structure and ground state.", "The gap in r²SCAN+rVV10 is typically 20 to 30% too narrow, by our tests."], "caution": "Some of these results are doubtful; see the notes after them.", "structure": {"cell": {"a": 5.314, "c": 20.602}, "sites": [["Sn", "6c", 0, 0, 0.1072], ["Sn", "6c", 0, 0, 0.3331], ["O", "18f", 0.0009, 0.3472, 0.0541]], "relaxed_in": "r²SCAN+rVV10", "starting_structure": "a calculated one from the Open Quantum Materials Database"}, "values": {"host_band_gap_eV": 3.21, "stable_charges": [1, -1], "transition_levels": [{"charges": "+1/-1", "above_valence_band_eV": 2.06, "below_conduction_band_eV": 1.16}]}, "ground_state": {"method": "r²SCAN+rVV10", "program": "our DFT code", "energy_above_hull_meV_per_atom": 85, "magnetic_order": "none"}, "notes_on_the_results": {"notes": ["As the Fermi level rises through the gap, the defect's charge goes from +1 to −1. (+1/−1) lies 2.06 eV above the valence-band top and 1.16 eV below the conduction-band bottom. It takes more than one electron at once (negative U), and there the charge 0 lies 0.55 eV higher.", "Counting from the valence-band top, the study from r²SCAN+rVV10's energies, in the same gap, has (+1/−1) at 1.87 eV.", "At a charge of +1, it has 1 O at 0.99 Å. At a charge of −1, it has 1 Sn at 1.89 Å.", "HSE06 often makes so wide a gap too narrow, by a few tenths of an eV or, in the widest, by over 2 eV, so levels may lie further from one edge or both than is given, and one just inside the true gap may be missed.", "The remaining notes are on the crystal's structure and ground state.", "Only estimates put some other structures of this formula higher, so one may still be lower. They rest partly on a stored DFT result in our DFT code's r²SCAN, shifted by a fit to the scale of our DFT code's r²SCAN+rVV10, and partly on a structure that a learned potential relaxed, and DFT didn't."]}, "run_times": {"this_property": ["Our DFT code, r²SCAN single point, 2 runs (10 atoms): 5 s (81 k-points) and 8 s (245 k-points) on 4 vCPUs (Intel Xeon).", "Our DFT code, r²SCAN single point with band energies, 4 runs (10 atoms): from 4 s (128 k-points, bands at 4 k-points) to 9 s (81 k-points, bands at 69 k-points) on 4 vCPUs, summing to 27 s.", "Our DFT code, HSE06 single point with band energies (10 atoms, 81 k-points, bands at 3 k-points): 69 s on 16 vCPUs (AMD EPYC).", "Our DFT code, r²SCAN DFPT Γ-point phonons, permittivity and Born charges with their ground state (10 atoms, 81 k-points, further k-points of its own for the field's response): 35 s on 4 vCPUs (Intel Xeon 6975P-C).", "pydefect, finite-size charge corrections, 13 runs: 2 to 3 s each on 4 vCPUs, summing to 30 s.", "Its runs, timed or not, include those on the perfect crystal, and the semilocal search for the defect's structures."]}}